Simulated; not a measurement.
{"material": "Pnma NiGe(101) on I4₁md NbP(103)", "family": "joints between two conductors", "design": {"substrate": "NbP", "film": "NiGe", "fit": 1}, "method": "One abrupt interface between two stoichiometric slabs in vacuum, at 0 K, with the film strained to the substrate. Indices are on the axes of each space group's standard setting. Each crystal was relaxed beforehand in r²SCAN+rVV10 in VASP. The learned potential PET-MAD ranked its faces and endings, and with D3 chose the arrangement, and but for magnetic metals and some other magnets set the film's thinning and inner displacements and each slab's far face, which DFT holds as they are. r²SCAN+rVV10 in our DFT code (PAW, 480 eV, dipole correction) relaxed up to 6 Å on each side of the interface, and the same atoms of each slab alone, for up to three pairs of endings. The values are those of the pair with the highest work of separation less the cost of its two cuts, which is the potential's less what the bare slabs gain in DFT.", "check_against_measurements": {"summary": "The works were compared with published values for 30 pairs. The 6 pairs of solid elements, whose values rest on estimated surface energies, were 0.27 J/m² off (root mean square), but the 24 of a metal on a carbide, nitride or boride, mostly measured as liquid drops and then raised by 28% (the median by which the solid metals' calculated surface energies exceed their liquids' measured surface tensions), were 1.3 J/m² too high on average, and their differences hardly beat predicting none (1.15 against 1.26 J/m²). The work functions of 41 faces, nearly all of elements, were 0.31 eV off, and 0.11 eV too low on average. Works between other compounds, and the distance, are unchecked. About a fifth of the library was added after this comparison: most of its magnets, ordered alloys and semimetals, every crystal of over 24 atoms, and those with Pr, Nd or a noble gas.", "properties": {"work of separation": {"bar": "missed, with an error in a change of 1.18 J/m², against a bar of 0.45 and 1.44 for predicting no change", "least_change_taken_as_resolved": "1.45 J/m²"}, "contact potential": {"bar": "missed, with an error in a change of 0.41 eV, against a bar of 0.30 and 0.82 for predicting no change", "least_change_taken_as_resolved": "0.45 eV"}}}, "warnings": ["Nothing tests how far the two crystals would react in time, or whether this interface could be grown. Other faces, endings or oxygen contents can give very different values."], "substrate": {"formula": "NbP", "space_group": "I4_1md", "lattice_lengths_A": [3.334, 3.334, 11.399], "face": "(103)", "cells_in_the_ending": 1, "outer_planes_before_relaxing": "P, NbP at 0.6 Å, Nb at 1.3 Å, P at 2.5 Å", "on_the_relaxed_bare_face": "each element's outermost atom lies at a depth of 0.0 Å for P and 0.7 Å for Nb", "bare_work_function_eV": 4.99}, "film": {"formula": "NiGe", "space_group": "Pnma", "lattice_lengths_A": [5.315, 3.426, 5.777], "face": "(101)", "cells_in_the_ending": 1, "outer_planes_before_relaxing": "Ni₂Ge, Ge at 0.8 Å, Ge at 1.6 Å, Ni₂Ge at 2.4 Å", "on_the_relaxed_bare_face": "each element's outermost atom lies at a depth of 0.0 Å for Ge and 0.1 Å for Ni", "note": "The lattice lengths are the unstrained crystal's, and the bare levels the strained film's.", "bare_work_function_eV": 4.72}, "fit": "2 cells of NiGe(101) on 2 of NbP(103), with [010] along [010], in 50.6 Å² and 88 atoms; the film is strained by −2.7% and −3.4% in the plane and +2.2% along its normal", "values": {"work_of_separation_J_per_m2": 2.98, "shortest_distance_across_A": 2.16, "contact_potential_eV": -0.26}, "standard_errors": {}, "definitions": {"work_of_separation_J_per_m2": "The energy to part the interface into two relaxed slabs, with the film still strained.", "shortest_distance_across_A": "The shortest distance between an atom of the substrate and one of the film.", "contact_potential_eV": "The film's work function less the substrate's, on the bare faces that join."}, "search": ["the learned potential PET-MAD, with D3's dispersion, relaxed 32 placings of 2 pairs of endings, and has a work of separation of 3.07 J/m² for this one", "NbP ends, before relaxing and in one cell of its face, in P, NbP at 0.6 Å, Nb at 1.3 Å, P at 2.5 Å", "NiGe ends, before relaxing and in one cell of its face, in Ni₂Ge, Ge at 0.8 Å, Ge at 1.6 Å, Ni₂Ge at 2.4 Å"], "other_endings": ["in the same DFT with NiGe ending in Ge, Ni₂Ge at 0.8 Å, Ni₂Ge at 2.3 Å, which ranks 0.56 J/m² behind: contact potential −0.06 eV and work of separation 2.19 J/m², with a bare work function of 4.93 eV for NiGe and Ni–P nearest across (its joined cell's furthest atom, of Ni, moved 1.04 Å)"], "bonding": "shortest distance across 2.16 Å (Ni–P, the film's atom first); contacts within 1.17 times their covalent radii and 0.7 Å of both atoms' shortest: Ni–P 11.9 per nm² at 2.16–2.34 Å, Ge–P 4.0 per nm² at 2.55 Å, Ni–Nb 4.0 per nm² at 2.73–2.74 Å, Ge–Nb 7.9 per nm² at 2.78–2.92 Å", "structure": {"cell_A": [[3.334, 0.0, 0.0], [0.0, 15.165, 0.0], [0.0, 0.0, 35.84]], "symbols": "Nb Nb P P Nb Nb P P Nb Nb P P Nb Nb P P Nb Nb P P Nb Nb P P Nb Nb P P Nb Nb P P Nb Nb P P Nb Nb P P Ni Ni Ge Ge Ge Ge Ni Ni Ni Ni Ge Ge Ge Ge Ni Ni Ni Ni Ge Ge Ge Ge Ni Ni Ni Ni Ge Ge Ge Ge Ni Ni Ni Ni Ge Ge Ge Ge Ni Ni Ni Ni Ge Ge Ge Ge Ni Ni", "substrate_atoms": 40, "positions_from_the_learned_potential_A": [[1.67, 2.21, 6.61], [1.67, 5.54, 7.02], [0.0, 0.34, 6.52], [0.0, 3.82, 7.39], [1.67, 0.13, 8.62], [1.67, 3.34, 9.32], [1.67, 5.91, 9.38], [3.33, 1.52, 9.96], [3.33, 5.5, 11.22], [1.67, 1.16, 11.84], [1.67, 3.69, 11.85], [1.66, 6.92, 12.48], [3.24, 3.29, 13.73], [3.33, 6.52, 14.36], [1.5, 1.47, 14.34], [1.55, 4.71, 14.98], [3.07, 1.09, 16.21], [3.06, 4.34, 16.87], [0.31, 6.86, 16.84], [1.31, 2.57, 17.37], [0.0, 9.79, 6.61], [0.0, 13.13, 7.02], [1.67, 7.92, 6.52], [1.67, 11.4, 7.39], [0.0, 7.71, 8.62], [0.0, 10.93, 9.32], [3.33, 13.49, 9.38], [1.67, 9.1, 9.96], [1.67, 13.08, 11.22], [3.33, 8.74, 11.84], [0.0, 11.27, 11.85], [0.01, 14.51, 12.49], [1.76, 10.87, 13.73], [1.68, 14.12, 14.36], [0.17, 9.05, 14.32], [0.12, 12.31, 14.99], [1.95, 8.67, 16.2], [1.95, 11.92, 16.86], [1.38, 14.45, 16.85], [0.37, 10.14, 17.34], [0.87, 12.85, 29.14], [2.53, 9.11, 29.07], [0.86, 15.09, 29.32], [0.86, 10.64, 28.53], [2.53, 12.66, 27.59], [2.53, 0.56, 26.97], [0.86, 14.15, 26.75], [2.53, 10.43, 26.71], [0.86, 1.19, 25.3], [2.53, 12.65, 25.24], [0.86, 11.04, 25.12], [0.86, 14.14, 24.43], [2.55, 1.0, 23.63], [2.49, 11.68, 22.96], [0.82, 10.06, 22.84], [2.55, 13.94, 22.74], [0.83, 12.28, 21.3], [2.64, 0.99, 21.29], [0.96, 14.54, 21.09], [0.65, 10.05, 20.53], [2.53, 12.05, 19.58], [2.66, 15.15, 18.94], [0.93, 13.53, 18.83], [2.21, 9.82, 18.87], [0.87, 5.27, 29.14], [2.53, 1.53, 29.07], [0.86, 7.51, 29.32], [0.86, 3.06, 28.53], [2.53, 5.08, 27.59], [2.53, 8.15, 26.97], [0.86, 6.57, 26.75], [2.53, 2.84, 26.71], [0.86, 8.78, 25.3], [2.53, 5.07, 25.24], [0.86, 3.45, 25.12], [0.86, 6.55, 24.43], [2.51, 8.57, 23.63], [2.57, 4.1, 22.95], [0.91, 2.48, 22.84], [2.49, 6.34, 22.74], [0.89, 4.7, 21.3], [2.4, 8.57, 21.3], [0.76, 6.95, 21.08], [1.06, 2.47, 20.52], [2.54, 4.46, 19.59], [2.39, 7.57, 18.95], [0.8, 5.93, 18.81], [2.86, 2.24, 18.83]], "relaxed_positions_A": [[1.67, 2.21, 6.61], [1.67, 5.54, 7.02], [0.0, 0.34, 6.52], [0.0, 3.82, 7.39], [1.67, 0.13, 8.62], [1.67, 3.34, 9.32], [1.67, 5.91, 9.38], [3.33, 1.52, 9.96], [3.33, 5.5, 11.22], [1.67, 1.16, 11.84], [1.67, 3.69, 11.85], [1.66, 6.93, 12.47], [3.24, 3.29, 13.74], [3.31, 6.53, 14.36], [1.51, 1.48, 14.35], [1.56, 4.72, 14.97], [3.06, 1.11, 16.24], [3.07, 4.36, 16.89], [0.32, 6.87, 16.85], [1.31, 2.6, 17.41], [0.0, 9.79, 6.61], [0.0, 13.13, 7.02], [1.67, 7.92, 6.52], [1.67, 11.4, 7.39], [0.0, 7.71, 8.62], [0.0, 10.93, 9.32], [3.33, 13.49, 9.38], [1.67, 9.1, 9.96], [1.67, 13.08, 11.22], [3.33, 8.74, 11.84], [0.0, 11.27, 11.85], [0.01, 14.52, 12.47], [1.77, 10.88, 13.74], [1.7, 14.11, 14.36], [0.16, 9.06, 14.34], [0.11, 12.3, 14.97], [1.96, 8.69, 16.24], [1.95, 11.94, 16.89], [1.36, 14.46, 16.85], [0.37, 10.18, 17.4], [0.85, 12.86, 29.2], [2.51, 9.13, 29.13], [0.84, 15.11, 29.38], [0.85, 10.66, 28.59], [2.52, 12.67, 27.65], [2.51, 0.58, 27.03], [0.85, 14.17, 26.81], [2.51, 10.44, 26.77], [0.85, 1.21, 25.36], [2.52, 12.67, 25.3], [0.85, 11.05, 25.18], [0.85, 14.15, 24.49], [2.53, 1.0, 23.69], [2.48, 11.7, 23.02], [0.81, 10.08, 22.89], [2.55, 13.95, 22.76], [0.82, 12.3, 21.35], [2.63, 1.0, 21.34], [0.94, 14.55, 21.1], [0.65, 10.07, 20.58], [2.51, 12.08, 19.62], [2.65, 15.19, 18.92], [0.92, 13.57, 18.83], [2.16, 9.84, 18.87], [0.85, 5.28, 29.2], [2.51, 1.55, 29.13], [0.84, 7.52, 29.38], [0.85, 3.07, 28.59], [2.52, 5.09, 27.65], [2.51, 8.16, 27.03], [0.85, 6.58, 26.81], [2.51, 2.86, 26.77], [0.85, 8.79, 25.36], [2.52, 5.08, 25.3], [0.85, 3.47, 25.18], [0.85, 6.57, 24.49], [2.49, 8.58, 23.69], [2.55, 4.12, 23.02], [0.89, 2.49, 22.89], [2.48, 6.36, 22.76], [0.87, 4.72, 21.35], [2.4, 8.58, 21.34], [0.75, 6.97, 21.1], [1.04, 2.49, 20.57], [2.52, 4.5, 19.62], [2.38, 7.61, 18.92], [0.77, 5.99, 18.83], [2.86, 2.26, 18.87]], "largest_force_eV_per_A": 0.042}, "run_times": ["structure search with the learned potential PET-MAD and D3 (88 atoms): 179 s on 16 vCPUs (AMD EPYC).", "r²SCAN+rVV10 relaxation of a slab in our DFT code, 5 runs (40 to 88 atoms): 45 to 523 s each on 16 vCPUs (Intel Xeon).", "r²SCAN+rVV10 single point of a slab in our DFT code, 5 runs (40 to 88 atoms): 34 to 249 s each on 16 vCPUs (Intel Xeon)."]}